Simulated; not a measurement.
{"formula": "Na2InVF6", "space_group": "P1", "property": "effective masses", "method": {"name": "r²SCAN+U without spin–orbit coupling or phonons, as the bare bands' conductivity masses, averaged over each edge's carriers at 300 K", "program": "The DFT code and BoltzTraP2 26.3.1"}, "notes": ["A carrier's mass is the harmonic mean over directions.", "The distance to the next band is the least at one k-point, among the states within 0.1 eV of the edge.", "A density-of-states mass is that of one band with both spins which would hold as many carriers.", "Spin–orbit coupling on its heavy atoms can change the masses markedly.", "The moments are held in their order, which a real crystal may have lost at 300 K. Another order, even of nearly the same energy, can halve or double a heavy mass.", "Values are capped at 50 mₑ. A heavier mass is only rough, and the interpolation's noise can make it far too light.", "These masses can depend strongly on the U, and with the same U two codes differed by a quarter in one of our tests. Real carriers in such a crystal may hop as small polarons, which are left out.", "Coordinates of k are in the reciprocal axes of the conventional cell.", "The remaining notes are on the crystal's structure and ground state.", "In our tests on five chlorides and bromides, the gap in r²SCAN with a U was up to 1.5 eV too narrow. We have tested no fluoride, whose gap may be several eV too narrow.", "r²SCAN+U can choose the wrong magnetic order, or give one to a crystal that really has none."], "caution": "Some of these results are doubtful; see the notes after them.", "values": {"electron_mass_mₑ": "over 50", "electron_masses_by_direction_mₑ": {"at 25° from [1−1−1]": 46, "at 19° from [01−1]": "over 50", "at 2° from [101]": "over 50"}, "electron_density_of_states_mass_mₑ": 21, "effective_density_of_conduction_states_at_300_K_per_cm3": 2.5e+21, "conduction_bottom_at": "zone-boundary point k = (0.5, 0.5, 0.5)", "distance_to_the_next_conduction_band_of_its_spin_eV": 1.46, "distance_to_the_conduction_bottom_of_the_other_spin_eV": 1.26, "hole_mass_mₑ": 4.3, "hole_masses_by_direction_mₑ": {"at 5° from [1−11]": 2.6, "at 10° from [11−1]": 3.4, "at 8° from [1−1−1]": "over 50"}, "hole_density_of_states_mass_mₑ": 4.4, "effective_density_of_valence_states_at_300_K_per_cm3": 2.3e+20, "valence_top_at": "zone-boundary point k = (0.5, 0, 0.5)", "distance_to_the_next_valence_band_of_its_spin_eV": 0.12, "distance_to_the_valence_top_of_the_other_spin_eV": 0.9}, "structure": {"cell": {"a": 5.734, "b": 5.725, "c": 6.25, "alpha": 63.01, "beta": 62.98, "gamma": 59.99}, "sites": [["Na", "1a", 0, 0, 0], ["Na", "1a", 0.4736, 0.476, 0.5838], ["In", "1a", 0.2104, 0.213, 0.3706], ["V", "1a", 0.6741, 0.6726, 0.9846], ["F", "1a", 0.0368, 0.7136, 0.7967], ["F", "1a", 0.3065, 0.6419, 0.2108], ["F", "1a", 0.4534, 0.0404, 0.8113], ["F", "1a", 0.6499, 0.8307, 0.2191], ["F", "1a", 0.7236, 0.4573, 0.7915], ["F", "1a", 0.8324, 0.3081, 0.218]], "relaxed_in": "r²SCAN+U (U = 1 eV on V)", "starting_structure": "a calculated one from the Alexandria database"}, "ground_state": {"method": "r²SCAN+U", "program": "dft", "energy_above_hull_meV_per_atom": 72, "magnetic_order": "ferromagnetic", "kind_of_order_is_decided_in_this_method": false}, "notes_on_the_results": {"notes": ["Electrons, whose edge lies at the zone-boundary point k = (0.5, 0.5, 0.5): 45.6 mₑ at 25° from [1−1−1], 66 at 19° from [01−1] and 150 at 2° from [101], with a harmonic mean of 69. Their density-of-states mass, that of one band with both spins which would hold as many carriers as all their valleys do, is 21.2 mₑ. At the edge's own wavevector, the next band of its spin lies 1.60 eV higher. Among the states within 0.1 eV of the edge, that vertical distance falls to about 1.46 eV. The other spin's edge lies about 1.26 eV higher.", "Holes, whose edge lies at the zone-boundary point k = (0.5, 0, 0.5): 2.57 mₑ at 5° from [1−11], 3.38 at 10° from [11−1] and 77 at 8° from [1−1−1], with a harmonic mean of 4.29. Their density-of-states mass, that of one band with both spins which would hold as many carriers as all their valleys do, is 4.42 mₑ. At the edge's own wavevector, the next band of its spin lies 0.25 eV lower. Among the states within 0.1 eV of the edge, that vertical distance falls to about 0.12 eV. The other spin's edge lies about 0.90 eV lower.", "The gap of these bands, 1.68 eV, is well under HSE06's, 3.28, but HSE06 can overstate the gaps of such compounds, so either may be the nearer.", "The remaining notes are on the crystal's structure and ground state.", "The magnetic order is undecided, since the lowest states are too close to rank with confidence.", "The gap depends on the order: in r²SCAN+U and on the same k-points, another state, with opposed spins and no net moment, has a gap that is 0.10 eV wider."], "on_the_method": {"known_error": "We have no test on magnets or on bands as narrow as its electrons' and holes', whose masses depend strongly on the functional and the U, and whose real carriers often hop as small polarons."}}, "run_times": {"this_property": ["r²SCAN+U single point with band energies, 5 runs (10 atoms, 336 k-points, spin-polarised): from 32 s (bands at 1 k-point) to 91 s (bands at 320 k-points) on 16 vCPUs (Intel Xeon), summing to 5.1 min.", "BoltzTraP2, band interpolation and Boltzmann transport (10 atoms, 3 bands, 425 irreducible k-points): 4 s on 4 vCPUs (AMD EPYC).", "Together these used 82 vCPU-minutes."]}}